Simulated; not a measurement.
{"step": "Al(CH3CH(CH2)CH3)2(EtCp)* → Al(CH3CH(CH2)CH3)2* + (EtCp)*", "abbreviations": {"CH3CH(CH2)CH3": "isobutyl, C4H9", "EtCp": "ethylcyclopentadienyl, C7H9"}, "face": "RuAl(100)", "about": "Part of a network of reactions for the thermal atomic layer deposition of RuAl on itself. The slab was cut from the crystal at rev-vdW-DF2's lattice (a = 2.993 Å), and is 8.8 Å thick, with its lowest 57% of atoms held and Al outermost. In rev-vdW-DF2 it had the lowest surface energy of 8 endings of 5 low-index faces that aren't polar, each in its smallest cell, at chemical potentials midway between those of the film's equilibria with its two neighbouring solids. In rev-vdW-DF2's tests of this slab with Cl, CO and an adatom, a finer k-mesh than the energies' moved an energy of adsorption by up to 0.02 eV (0.9%), a wider cell (where the site was the same) by 0.02 eV (0.9%), and more held layers by 0.02 eV (1.2%), where the percentages are of those energies' mean size.", "method": "Plane-wave PAW DFT in our DFT code. rev-vdW-DF2 made the structures and vibrations, from starts that learned potentials proposed, and r²SCAN+rVV10, optB88-vdW and RPBE are single points on those structures. optB88-vdW is close kin to rev-vdW-DF2, so their agreement shows little, and RPBE has no dispersion, so it binds large fragments too weakly. A star marks what is adsorbed. Each fragment is alone in its cell on a clean face, where a film that grows is crowded and rough. Energies are electronic, with no zero-point energy unless they say so. The slab is Al72Ru54, with its lowest 72 atoms held, in a cell of 1.61 nm² by 27.5 Å, with a dipole correction. Its k-mesh is 2×2 shifted for structures and 3×3 for energies, which are extrapolated from a Gaussian smearing of 0.2 eV. Each energy had a search for lower electronic states. rev-vdW-DF2's also tested for a magnet, and the other methods have spin only where it found one. Wavenumbers are with the slab held still, so by the reduced mass the stretch of a bond to one of its atoms is too low, by up to about half where that atom is much the lighter. Reactants and products are each at their lowest found, and apart, from runs that aren't among those timed here. Free molecules and solids were relaxed in rev-vdW-DF2 too, in cells and meshes of their own, and each method has one cutoff for them and the slab. Atoms count as bonded within 1.22 times the sum of their covalent radii plus 0.1 Å, and hollows of different stacking aren't told apart.", "search": "The learned potential PET-MAD began 32 scans, and refined the lowest, which it also tried at 24 other places. Another learned potential climbed from 32 copies of the lowest tops. DFT tried 3 of the lowest paths, and a lower one may exist. Moves between sites and conformers are taken to be faster than the step. One calculator jumped between all these structures, which is the likely cause of any warning on its trajectory's energy.", "known_errors": ["Against 15 barriers of small molecules on Ru, Rh, Ir and NiAl, derived from measurements (three are those of functionals that match molecular beams, one of them RPBE), the mean absolute error was 0.41 eV (46% of the mean size) in rev-vdW-DF2, 0.50 (55%) in r²SCAN+rVV10, 0.35 (39%) in optB88-vdW and 0.16 (18%) in RPBE. On average rev-vdW-DF2 put the 7 from the gas 0.56 eV (77%) too low, the 5 splittings on the surface 0.29 eV (31%) too low and the 3 recombinations 0.28 eV (22%) too high. In rev-vdW-DF2, 29 differences between them of over 0.2 eV (0.87 on average) were 58% off, and 86% had the right sign. So rev-vdW-DF2 missed our pass mark (0.2 eV and 25%, with differences under 50% off and 85% right in sign). RPBE met it. Trends between faces are barely tested. No measured case had a halogen, a precursor or a large ligand, or was on Mo or a silicide.", "In all 26 whole reactions that were checked against tabulated enthalpies (of metal halides, carbonyls and RuO₄), all four methods put the way from the gaseous precursor to the film too far uphill, by a mean 1.6 to 1.9 eV a molecule (47% to 57% of the mean size). Their spread doesn't show this error, and how it's shared among the steps is unknown.", "A random 162 steps were searched again on PET-MAD alone, about three times as hard and from another seed. In rev-vdW-DF2 its top was over 0.1 eV lower (about 14% of a typical barrier) in 24, and that much higher in 11. Only 10 of the lower ones were converged saddles that lead to the products, and those were at most 0.5 eV lower.", "As a test of the program alone, VASP made r²SCAN+rVV10 single points on the same structures for 1099 steps of smaller fragments without spin. Its barriers differed from our DFT code's by a mean 0.004 eV (0.6% of their mean size), and by at most 0.03."], "outcome": "On the lowest proposed path DFT found no saddle, and its products relaxed straight back to the reactants. The path may rise further, so the barrier is a lower bound for it. The top is no stationary point: DFT relaxed it with its reacting coordinates held where PET-MAD's path was highest, and with springs on any other bond within the adsorbate that was about to part.", "top_above_the_reactants_eV": {"rev-vdW-DF2": 0.05, "r²SCAN+rVV10": 0.09, "optB88-vdW": 0.05, "RPBE": 0.06, "range": "0.04 eV, of values near zero (0.04 eV without RPBE)"}, "top_above_the_free_molecule_eV": {"rev-vdW-DF2": -1.93, "r²SCAN+rVV10": -1.78, "optB88-vdW": -2.07, "RPBE": 0.15, "range": "2.22 eV, 150% of their mean size (0.29 eV without RPBE)", "signs": "differ, but only by RPBE's"}, "reaction_energy_eV": {"rev-vdW-DF2": 0.08, "r²SCAN+rVV10": 0.06, "optB88-vdW": 0.09, "RPBE": -0.21, "range": "0.30 eV, 273% of their mean size (0.03 eV without RPBE)", "signs": "differ, but only by RPBE's"}, "rates": {"about": "By transition-state theory, at kT/h over the highest in free energy of the top and the two sides, with no tunnelling, diffusion or count of equivalent paths. Where two fragments meet, a constant is per site, and is to be multiplied by both coverages. The adsorbate's atoms vibrate harmonically on a rigid slab, with imaginary modes and those under 50 cm⁻¹ raised to that, which understates the entropy of what is loosely bound.", "°C": [200, 300, 400], "forward": {"rev-vdW-DF2_zero_point_change_to_the_top_eV": -0.01, "rev-vdW-DF2_prefactor_over_the_top_at_300_°C_per_s": "1.1e+12", "log10_rate_constant_per_s": {"rev-vdW-DF2": [11.5, 11.6, 11.7], "r²SCAN+rVV10": [11.1, 11.3, 11.4], "optB88-vdW": [11.6, 11.7, 11.7], "RPBE": [11.4, 11.5, 11.6], "range": [0.5, 0.4, 0.3], "range_without_RPBE": [0.5, 0.4, 0.3]}}, "backward": {"rev-vdW-DF2_zero_point_change_to_the_top_eV": -0.02, "rev-vdW-DF2_prefactor_over_the_top_at_300_°C_per_s": "8.5e+10", "log10_rate_constant_per_s": {"rev-vdW-DF2": [11.4, 11.3, 11.2], "r²SCAN+rVV10": [10.7, 10.7, 10.7], "optB88-vdW": [11.6, 11.4, 11.3], "RPBE": [8.3, 8.7, 9.0], "range": [3.3, 2.7, 2.3], "range_without_RPBE": [0.9, 0.7, 0.6]}}, "from_the_gas": {"about": "Of an ideal gas that is trapped at every collision, and then either leaves or takes this step, on 15 sites a nm².", "collisions_per_site_and_s_at_10_Pa": [5300.0, 4800.0, 4400.0], "log10_chance_per_collision": {"rev-vdW-DF2": [0.0, 0.0, 0.0], "r²SCAN+rVV10": [0.0, 0.0, 0.0], "optB88-vdW": [0.0, 0.0, 0.0], "RPBE": [-9.3, -9.1, -8.9], "range": [9.3, 9.1, 8.9], "range_without_RPBE": [0.0, 0.0, 0.0]}}}, "in_rev-vdW-DF2": {"apart": {"Al(CH3CH(CH2)CH3)2(EtCp)*": "Al to 3 Al and 1 Ru; C to 1 Al (×4)", "Al(CH3CH(CH2)CH3)2*": "Al to 4 Al and 1 Ru; C to 1 Al", "(EtCp)*": "C to 1 Al"}, "along_the_path": {"before": {"eV_against_the_top_on_the_structures_mesh": -0.04, "parting_Al1–C40_Å": 2.61, "bonded": "Al to 4 Al and 1 Ru; C to 1 Al (×5)"}, "top": {"eV_against_the_top_on_the_structures_mesh": 0.0, "parting_Al1–C40_Å": 2.71, "bonded": "Al to 4 Al and 1 Ru; C to 1 Al (×5)"}}, "at_the_top": {"bonds_to_the_slab_Å": {"Al1–Al(s)": [2.58, 2.68, 2.94, 3.09], "Al1–Ru(s)": [2.6], "C2–Al(s)": [2.5], "C36–Al(s)": [2.47], "C38–Al(s)": [2.07], "C40–Al(s)": [2.11], "C42–Al(s)": [2.17]}, "own_bonds_Å": {"Al1–C2": 2.08, "C2–C5": 1.55, "C5–C7": 1.53, "C5–C11": 1.53, "Al1–C15": 2.01, "C15–C18": 1.54, "C18–C20": 1.53, "C18–C24": 1.53, "C28–C32": 1.53, "C32–C35": 1.5, "C35–C36": 1.39, "C36–C38": 1.51, "C38–C40": 1.58, "C35–C42": 1.45, "C40–C42": 1.56}, "bader_charge_e": -1.71, "bader_charges_e": {"Al1": 1.99, "C2": -0.76, "C5": 0.09, "C7": 0.03, "C11": 0.01, "C15": -0.66, "C18": 0.08, "C20": 0.02, "C24": 0.01, "C28": 0.03, "C32": 0.04, "C35": -0.06, "C36": -0.29, "C38": -0.55, "C40": -0.66, "C42": -0.49}, "work_function_eV": {"clean": 3.39, "with_it": 3.38}, "d_band_centre_of_the_bonded_atoms_when_clean_eV": -1.23, "largest_move_of_a_slab_atom_Å": 0.4, "wavenumbers_cm-1": "19 40 54 60 65 67 73 82 89 99 112 124 139 153 162 172 201 215 221 240 248 257 272 276 295 333 338 357 367 383 403 405 415 446 518 531 551 558 598 611 645 669 739 751 777 802 808 831 873 890 898 907 926 927 938 941 952 966 977 990 1008 1039 1044 1048 1056 1059 1107 1145 1146 1152 1162 1168 1180 1187 1195 1204 1234 1288 1295 1300 1304 1310 1328 1336 1341 1350 1360 1361 1362 1386 1401 1418 1428 1430 1433 1443 1444 1445 1446 1450 1451 1472 2800 2813 2820 2860 2870 2877 2881 2894 2902 2909 2916 2920 2922 2936 2944 2948 2956 2973 2985 2985 2989 2990 2992 2994 2999 3006 3048", "structure_Å": "Al1 0.00 0.00 1.73; C2 1.82 -0.50 2.60; H3 2.76 -0.89 2.13; H4 1.39 -1.45 2.99; C5 2.28 0.38 3.79; H6 1.45 1.05 4.09; C7 2.64 -0.48 5.00; H8 3.45 -1.18 4.75; H9 2.97 0.14 5.85; H10 1.77 -1.08 5.33; C11 3.47 1.26 3.39; H12 3.76 1.93 4.21; H13 3.23 1.88 2.51; H14 4.34 0.63 3.14; C15 -1.39 -0.19 3.18; H16 -2.12 0.63 3.03; H17 -0.87 0.06 4.13; C18 -2.15 -1.51 3.37; H19 -2.69 -1.75 2.43; C20 -3.20 -1.40 4.48; H21 -2.72 -1.21 5.45; H22 -3.89 -0.57 4.28; H23 -3.79 -2.33 4.57; C24 -1.21 -2.69 3.64; H25 -0.60 -2.50 4.54; H26 -1.77 -3.62 3.80; H27 -0.51 -2.86 2.80; C28 -3.06 5.39 3.98; H29 -3.74 4.75 3.39; H30 -3.66 6.22 4.38; H31 -2.69 4.80 4.83; C32 -1.92 5.92 3.11; H33 -2.36 6.48 2.25; H34 -1.32 6.66 3.67; C35 -0.99 4.87 2.58; C36 0.37 5.05 2.37; H37 0.90 5.94 2.72; C38 1.07 3.76 2.05; H39 1.85 3.54 2.81; C40 -0.09 2.69 2.11; H41 -0.01 2.13 3.06; C42 -1.40 3.54 2.17; H43 -2.24 3.08 2.72; Ru(s) -0.12 -0.31 -0.85; Al(s) -0.12 -2.57 0.02; Al(s) -0.11 2.01 0.11; Al(s) 2.12 -0.31 0.13; Al(s) -2.36 -0.33 0.01; Al(s) -0.09 5.94 0.11; Al(s) 1.93 3.87 0.17; Al(s) -2.18 3.85 0.17"}}, "notes": ["Whatever has over nine atoms other than H is in a wider cell than the rest. Each energy is taken against its own cell's clean slab.", "No barrier was sought between the gas and its adsorbed state.", "In optB88-vdW the top lies below the reactants or the products, so the barrier is only the rise to the higher of those."], "notes_on_the_results": {"doubts": ["Al(CH3CH(CH2)CH3)2(EtCp)* has a ring that lies on the slab, and holds its Al by only one carbon, so it's well on the way to splitting."]}, "run_times": ["a search for a fragment's poses with the learned potential PET-MAD (169 atoms): 1,998 s on 16 vCPUs (Intel Xeon).", "a search for a step's saddles with the learned potential PET-MAD (169 atoms): 1,824 s on 16 vCPUs (AMD EPYC).", "rev-vdW-DF2 search for a saddle and its ends in our DFT code, with the learned potential PET-MAD choosing the steps (169 atoms): 3,197 s on 16 vCPUs (Intel Xeon).", "rev-vdW-DF2 relaxation of a slab in our DFT code (126 atoms): 84 s on 16 vCPUs (AMD EPYC).", "rev-vdW-DF2 single point on a slab in our DFT code, with a search for lower electronic states, 3 runs (126 to 169 atoms): 52 to 442 s each on 16 vCPUs (AMD EPYC, Intel Xeon).", "r²SCAN+rVV10 single point on a slab in our DFT code, with a search for lower electronic states, 2 runs (126 to 169 atoms): 231 to 325 s each on 16 vCPUs (AMD EPYC).", "optB88-vdW single point on a slab in our DFT code, with a search for lower electronic states, 2 runs (126 to 169 atoms): 91 to 239 s each on 16 vCPUs (AMD EPYC, Intel Xeon).", "RPBE single point on a slab in our DFT code, with a search for lower electronic states, 2 runs (126 to 169 atoms): 63 to 112 s each on 16 vCPUs (AMD EPYC).", "searches for saddles and their ends with a learned potential, and not DFT (169 atoms): 36 s on one shared H100.", "rev-vdW-DF2 force constants of an adsorbate by finite differences in our DFT code, 8 runs (169 atoms): 912 to 2,956 s each on 16 vCPUs (AMD EPYC, Intel Xeon)."]}